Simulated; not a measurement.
{"formula": "MgIn2HfO6", "space_group": "R3", "property": "Pockels effect", "method": {"name": "r²SCAN perturbation theory for χ⁽²⁾, the Raman tensors, the Born charges and the vibrations at Γ, in a clamped cell at 0 K and at low optical frequency", "program": "The DFT code, with our own scripts for combining those by Veithen, Gonze and Ghosez's formula", "known_error": "In our tests on ten bulk crystals with gaps over 1.5 eV in r²SCAN, a main entry was typically 16% from the measured one and 0.6 to 1.3 times it, but three or four times off against films of AlN and GaN, and other entries were rougher."}, "notes": ["r is in Voigt's notation, with x along a and z along c. Symmetry gives the entries that aren't listed, and all change sign in the inverted crystal.", "Each largest value is over all polarisations of the light and directions of the field. The field's sense, which isn't given, is the one that makes r positive, and its parts' signs follow that.", "A field E changes the refractive index n by −n³rE/2.", "The values leave out spin–orbit coupling.", "The remaining notes are on the crystal's structure and ground state.", "The gap in r²SCAN is typically 20 to 30% too narrow, by our tests."], "values": {"largest_r_pm_per_V": 2.49, "largest_n3r_pm_per_V": 20.7, "largest_n3r_over_the_permittivity_along_the_field_pm_per_V": 1.5, "of_the_largest_r": {"light_polarised": "at θ = 66° from z and φ = −12° from x", "field": "at θ = 44° from z and φ = 15° from x", "electrons_part_pm_per_V": 0.28, "ions_part_pm_per_V": 2.21, "clamped_permittivity_along_the_field": 14.0, "vibrations_that_give_most": [{"frequency_cm-1": 266, "part_pm_per_V": 1.47, "kinetic_energy": "81% on O and 12% on Hf"}, {"frequency_cm-1": 459, "part_pm_per_V": -0.59, "kinetic_energy": "97% on O"}]}, "of_the_largest_n3r_over_the_permittivity": {"light_polarised": "at θ = 71° from z and φ = −12° from x", "field": "at θ = 54° from z and φ = 16° from x", "refractive_index": 2.028, "r_pm_per_V": 2.45, "electrons_part_pm_per_V": 0.37, "ions_part_pm_per_V": 2.08, "clamped_permittivity_along_the_field": 13.6, "vibrations_that_give_most": [{"frequency_cm-1": 266, "part_pm_per_V": 1.17, "kinetic_energy": "81% on O and 12% on Hf"}, {"frequency_cm-1": 459, "part_pm_per_V": -0.5, "kinetic_energy": "97% on O"}]}, "r_pm_per_V": {"r33": -2.27, "r13": -1.69, "r11": -1.58, "r51": -0.49, "r41": 0.25, "r22": -0.22}, "electrons_parts_pm_per_V": {"r33": 0.37, "r13": -0.05, "r11": -0.43, "r51": -0.05, "r41": 0.0, "r22": -0.39}, "ions_parts_pm_per_V": {"r33": -2.64, "r13": -1.64, "r11": -1.15, "r51": -0.44, "r41": 0.25, "r22": 0.17}, "refractive_indices_for_light_polarised": {"across c": 2.034, "along c": 1.975}}, "structure": {"cell": {"a": 5.39, "c": 14.407}, "sites": [["Mg", "3a", 0, 0, 0], ["In", "3a", 0, 0, 0.2149], ["In", "3a", 0, 0, 0.7115], ["Hf", "3a", 0, 0, 0.5001], ["O", "9b", 0.0167, 0.7124, 0.6015], ["O", "9b", 0.0225, 0.3748, 0.7693]], "relaxed_in": "r²SCAN", "starting_structure": "a calculated one from the Alexandria database"}, "ground_state": {"method": "r²SCAN", "program": "dft", "energy_above_hull_meV_per_atom": 59, "magnetic_order": "none"}, "notes_on_the_results": {"notes": ["The electrons' response keeps r²SCAN's own gap, which is about 3.3 eV on its k-mesh, though a mesh can miss the band edges. The cell is clamped, as above its acoustic resonances, so the part that a piezoelectric strain adds is left out.", "The product n³r is largest for about the same light and field as r."]}, "run_times": {"this_property": ["r²SCAN DFPT Raman tensors and χ⁽²⁾ with their ground state (10 atoms, 3×3×3 k-mesh, 5×5×5 k-mesh for the density and further k-points of its own for the field's response): 63 s on 16 vCPUs (Intel Xeon).", "r²SCAN DFPT Γ-point phonons, permittivity and Born charges with their ground state (10 atoms, 98 k-points, further k-points of its own for the field's response): 28 s on 16 vCPUs (Intel Xeon).", "Together these used 24 vCPU-minutes."]}}